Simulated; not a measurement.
{"formula": "CeS2I2", "space_group": "C2/m", "property": "electric field gradients and quadrupole couplings", "method": {"name": "r²SCAN+rVV10", "program": "dft", "known_error": "In our tests on 74 crystals, 83 quadrupole couplings of various elements lay typically 10% from the measured ones, and within 25% four times in five, though small ones can be far off."}, "notes": ["The gradients are for atoms at rest. Vzz is the tensor's principal value of largest size. A coupling is the size of eQVzz/h, for the isotope's tabulated quadrupole moment Q (Stone, IAEA, INDC(NDS)-0833, 2021). A site's number counts its element's sites in the structure's order.", "Spin–orbit coupling is left out, which can move the gradients at and beside Ce and I. In our tests it moved some heavy elements' by next to nothing, and Bi's in Bi₂Se₃ by over half.", "The remaining notes are on the crystal's structure and ground state.", "r²SCAN leaves the 4f electron of trivalent Ce at the Fermi level, which can make an insulator a metal. A partly filled 4f shell has several states in r²SCAN, and a calculation can end in one that is up to 0.1 eV per atom above the lowest."], "caution": "Some of these results are doubtful; see the notes after them.", "values": {"sites": {"Ce": {"Vzz_1e21_V_per_m2": 2.07, "asymmetry": 0.8}, "S1": {"Vzz_1e21_V_per_m2": 20.6, "asymmetry": 0.04, "isotope": "33S", "quadrupole_coupling_size_MHz": 34.6, "highest_NQR_line_MHz": 17.3}, "S2": {"Vzz_1e21_V_per_m2": 20.8, "asymmetry": 0.05, "isotope": "33S", "quadrupole_coupling_size_MHz": 35.0, "highest_NQR_line_MHz": 17.5}, "I": {"Vzz_1e21_V_per_m2": -12.9, "asymmetry": 0.66, "Vzz_axis": "at 90° to its shortest bond (to Ce)", "isotope": "127I", "quadrupole_coupling_size_MHz": 214, "highest_NQR_line_MHz": 59.9}}}, "structure": {"cell": {"a": 7.608, "b": 13.04, "c": 7.576, "beta": 111.08}, "sites": [["Ce", "4g", 0, 0.1443, 0], ["S", "4i", 0.1234, 0, 0.2898], ["S", "4i", 0.2873, 0, 0.127], ["I", "8j", 0.2425, 0.1875, 0.7447]], "relaxed_in": "r²SCAN+rVV10", "starting_structure": "a calculated one, made by putting other elements into a structure from the Materials Project or the Crystallography Open Database and relaxing it with the learned potential PET-OMat"}, "ground_state": {"method": "r²SCAN+rVV10", "program": "dft", "energy_above_hull_meV_per_atom": 20, "magnetic_order": "none"}, "notes_on_the_results": {"notes": ["By Löwdin's projections, I's p orbital along the axis of Vzz holds 1.82 electrons, and the two across it 1.70 each on average. These counts move charge from anions to cations, so they compare only between sites with like neighbours, and to about 0.03 electron. In our tests an imbalance of under 0.2 electron followed the gradient poorly.", "Where the asymmetry is near 1, Vzz's sign and axis say little.", "The remaining notes are on the crystal's structure and ground state.", "Another structure of this formula, one from Alexandria in space group P-1, lies 8 meV per atom below the crystal.", "At its size, the gap in r²SCAN+rVV10 is typically 20 to 40% too narrow, by our tests, and can be under half the real one.", "Its Ce comes out tetravalent, with no moment, which is doubtful in a compound without N, O, F or Cl: in our tests Ce was trivalent in all 30 such compounds that had a gap and a measured structure, though most of their formulas ask for that. So the real crystal, if it exists, may have moments on Ce, and then a narrower gap or none, whatever the method's usual error."]}, "run_times": {"this_property": ["r²SCAN+rVV10 single point with electric field gradients (10 atoms, 5×5×5 k-mesh): 30 s on 16 vCPUs (Intel Xeon).", "r²SCAN+rVV10 single point (10 atoms, 5×5×5 k-mesh): 42 s on 16 vCPUs (Intel Xeon).", "Together these used 19 vCPU-minutes."]}}